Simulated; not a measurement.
{"formula": "In2TeS2", "space_group": "I4_1md", "property": "core-level binding energy in X-ray photoemission", "of": {"line": "In 3d5/2"}, "method": {"name": "HSE06 without the valence electrons' spin–orbit coupling, with a core electron taken out of one atom in a supercell of 40 atoms, and the valence electrons relaxed (ΔSCF)", "program": "dft", "known_error": "In our tests without moments, this calculation in HSE06 put 15 measured lines of elements past Ti too low by 0.4 to 2.8 eV, so only differences between one element's crystals should be set against measurements."}, "notes": ["The hole leaves the supercell charged. The DFT code adds 0.34 eV for its periodic images, with the electrons' permittivity of 5.3 to 5.6 that it gives in r²SCAN.", "Counted from the valence band's top, an energy tells as much of that top as of the atom's charge, and a spectrum that is counted from the Fermi level would lie higher.", "If the valence band's top is mainly of the p states of Te, spin–orbit coupling would raise it, and the energy with it, by tenths of an eV.", "The energies are the calculation's own, with no measured line to set their scale. In the supercell, the DFT code's search for a lower state of the electrons was off. Satellites, vibrations and surfaces are left out.", "The remaining notes are on the crystal's structure and ground state.", "The gap in r²SCAN+rVV10 is typically 20 to 30% too narrow, by our tests."], "values": {"binding_energy_from_the_valence_band_top_eV": 441.21, "counted_from": "the valence band's top"}, "structure": {"cell": {"a": 7.53, "c": 10.926}, "sites": [["In", "8b", 0, 0.2286, 0], ["Te", "4a", 0, 0, 0.5843], ["S", "8b", 0, 0.2555, 0.2255]], "relaxed_in": "r²SCAN+rVV10", "starting_structure": "a calculated one, made by putting other elements into a structure from the Materials Project or the Crystallography Open Database and relaxing it with the learned potential PET-OMat"}, "ground_state": {"method": "r²SCAN+rVV10", "program": "dft", "energy_above_hull_meV_per_atom": 35, "magnetic_order": "none"}, "notes_on_the_results": {"notes": ["The same calculation in plain r²SCAN gives 443.88 eV. Part of that difference is the core's own, and alike in all of the element's crystals."]}, "run_times": {"this_property": ["HSE06 single point (10 atoms, 16 k-points): 14 s on 16 vCPUs (AMD EPYC).", "r²SCAN DFPT permittivity and Born charges with their ground state (10 atoms, 75 k-points, further k-points of its own for the field's response): 29 s on 16 vCPUs (AMD EPYC).", "pydefect, image-charge correction: 3 s on 4 vCPUs (AMD EPYC).", "HSE06 ΔSCF core-level binding energy from a ground state and a spin-polarised core-hole run (40 atoms, 4 k-points): 7.8 min on 32 vCPUs (AMD EPYC).", "r²SCAN+rVV10 single point (10 atoms, 16 k-points): 7 s on 4 vCPUs (AMD EPYC).", "r²SCAN single point (10 atoms, 16 k-points): 8 s on 4 vCPUs (AMD EPYC).", "r²SCAN ΔSCF core-level binding energy from a ground state and a spin-polarised core-hole run (40 atoms, 4 k-points): 25 s on 16 vCPUs (AMD EPYC).", "Together these used 4.5 vCPU-hours."]}}